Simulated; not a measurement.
{"formula": "C13H9FO3", "space_group": "P-1", "property": "band gap", "method": {"name": "HSE06, without phonons or spin–orbit coupling, but for the values that name the coupling", "program": "dft", "known_error": "In our tests on crystals of molecules or rare-gas atoms, HSE06's gap was 2 to 4.6 eV narrower than our G₀W₀'s and 3.8 narrower than one measured band gap, though 0.3 above one edge of absorption."}, "notes": ["Coordinates of k are in the reciprocal axes of the conventional cell."], "structure": {"cell": {"a": 5.707, "b": 7.746, "c": 11.906, "alpha": 91.19, "beta": 97.84, "gamma": 104.77}, "sites": [["C", "2i", 0.014, 0.3426, 0.3224], ["C", "2i", 0.0919, 0.6543, 0.2864], ["C", "2i", 0.0973, 0.3295, 0.6548], ["C", "2i", 0.1497, 0.4906, 0.2756], ["C", "2i", 0.1815, 0.6444, 0.6216], ["C", "2i", 0.2291, 0.6969, 0.0554], ["C", "2i", 0.2346, 0.4789, 0.6104], ["C", "2i", 0.2789, 0.1134, 0.9237], ["C", "2i", 0.3196, 0.8015, 0.57], ["C", "2i", 0.3474, 0.7945, 0.1557], ["C", "2i", 0.3585, 0.6912, 0.9653], ["C", "2i", 0.3979, 0.2136, 0.0219], ["C", "2i", 0.4093, 0.1095, 0.8337], ["H", "2i", 0.0612, 0.2161, 0.3169], ["H", "2i", 0.0365, 0.6284, 0.0479], ["H", "2i", 0.0889, 0.039, 0.9171], ["H", "2i", 0.1316, 0.1996, 0.6434], ["H", "2i", 0.2998, 0.4798, 0.2319], ["H", "2i", 0.2716, 0.6186, 0.8854], ["H", "2i", 0.3239, 0.0321, 0.7553], ["H", "2i", 0.3817, 0.4661, 0.5652], ["H", "2i", 0.4075, 0.1091, 0.5104], ["O", "2i", 0.2205, 0.8078, 0.2454], ["O", "2i", 0.2626, 0.9454, 0.5692], ["O", "2i", 0.4927, 0.2224, 0.4755], ["F", "2i", 0.2723, 0.2164, 0.1104]], "relaxed_in": "r²SCAN+rVV10", "starting_structure": "a measured one from the Crystallography Open Database"}, "values": {"band_gap_eV": 4.02, "gap_type": "indirect", "valence_top_at": "zone-boundary point k = (0, 0.5, −0.5)", "conduction_bottom_at": "zone-boundary point k = (0.5, 0, −0.5)", "least_direct_gap_eV": 4.13, "least_direct_gap_at": "zone-boundary point k = (0.5, 0, 0)", "band_gap_with_spin_orbit_eV": 4.02}, "ground_state": {"method": "r²SCAN+rVV10", "program": "dft", "energy_above_hull_meV_per_atom": 236, "band_gap_eV": 3.24, "magnetic_order": "none"}, "notes_on_the_results": {"notes": ["Spin–orbit coupling doesn't change the gap in r²SCAN on this structure, and so is taken not to change HSE06's."]}, "run_times": {"this_property": ["HSE06 single point with band energies (52 atoms, 12 k-points, bands at 6 k-points): 20 s on 16 vCPUs (AMD EPYC).", "r²SCAN single point, 2 runs (52 atoms): 6 s (24 k-points) and 22 s (100 k-points) on 16 vCPUs (AMD EPYC).", "r²SCAN single point with band energies, 3 runs (52 atoms, 24 k-points): from 9 s (bands at 15 k-points) to 18 s (bands at 114 k-points) on 16 vCPUs (AMD EPYC), summing to 41 s.", "r²SCAN+SOC single point with band energies (52 atoms, 24 k-points, with a search for the band edges over many further k-points): 17 s on 16 vCPUs (AMD EPYC).", "Together these used 28 vCPU-minutes.", "Of these, the runs added for a study of the band edges with spin–orbit coupling (methods run: r²SCAN, r²SCAN+SOC) used 23 vCPU-minutes.", "A calculation may also rest on runs that weren't added for it."]}}